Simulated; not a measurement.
{"formula": "FeAl2", "space_group": "I4/mmm", "property": "magnetic ground state among collinear orders", "method": {"name": "r²SCAN", "program": "dft", "known_error": "On metals of V to Ni other than oxides and halides in our tests, it told rightly whether a magnet has a net moment or is an antiferromagnet in 82 of 96, made strong magnets' net moments 14% too large on average, and gave moments to 13 of 22 that have no magnetic order. Its competing phases and elements may have used one too. Put on one zero, their energies agreed within 0.13 meV per atom in nine of ten, but about one magnetic run in fifty ended in another state."}, "notes": ["The moments are spins alone, and a site's is that within a sphere whose radius is about 0.4 of its atom's shortest bond.", "r²SCAN can give a metal moments that are too large, or that the real one lacks, and can choose the wrong order."], "caution": "Some of these results are doubtful; see the notes after them.", "values": {"magnetic_order": "antiferromagnetic", "kind_of_order_is_decided_in_this_method": true, "net_moment_μB_per_formula_unit": 0.0, "site_moments_μB": {"Fe": [0.91, -0.91]}}, "structure": {"cell": {"a": 2.998, "c": 8.444}, "sites": [["Fe", "2a", 0, 0, 0], ["Al", "4e", 0, 0, 0.3462]], "relaxed_in": "r²SCAN", "starting_structure": "a calculated one, made by putting other elements into a structure from the Materials Project or the Crystallography Open Database and relaxing it with the learned potential PET-OMat"}, "ground_state": {"method": "r²SCAN", "program": "dft", "energy_above_hull_meV_per_atom": 0}, "notes_on_the_results": {"notes": ["Learned potentials relaxed some other structures of this formula and put them higher, and DFT didn't calculate them, so one may still be lower.", "Spins are opposed in all of the Fe–Fe pairs at 3.00 Å and in none at 4.24 Å. The spins form alternating (110) layers, 2.1 Å apart.", "This is the lowest state found from six collinear starts. With the two compared states relaxed and with the full k-points, this state lies 17.5 meV per Fe below the state without moments."]}}